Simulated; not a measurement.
{"formula": "Cs4RbNp3O12", "space_group": "I4/mmm", "property": "relaxed structure and formation energy", "method": {"name": "r²SCAN+U (U = 1 eV on Np)", "program": "dft", "known_error": "On 18 oxides and halides of Np and Pu in our tests, each left out of the fit of its elements' energies, it missed measured formation enthalpies by 0.04 eV per atom on average, but, partly against estimated enthalpies, it put some halides 0.05 to 0.27 too low."}, "notes": ["A learned potential took the relaxation's first steps, and DFT finished it. No distortion of lower symmetry was looked for, except any that an order of spins or orbitals brings, so the crystal may be unstable against one.", "The values with spin–orbit coupling rest on a further run, with no atom moved and the spins started along c. All the others leave it out.", "The hull is built from a list of measured and predicted phases of these elements, in the same method. Most of those were relaxed by a learned potential and then loosely by DFT, which in a few left the potential's cell as it was.", "The energies of the metals with a U, and of O₂, F₂ and Cl₂, each have a shift that is fitted to measured formation enthalpies.", "A label such as Np1 counts that element's sites, in the structure's order.", "The formation energy is relative to bcc Cs, bcc Rb, Np's fitted energy and O₂'s fitted energy.", "Our list of phases has no other structure of this formula, so none was compared.", "The moments on neptunium are the spins alone, without the orbital moment, which opposes the spin and is usually as large or larger. The real moments on neptunium, and their order, may be quite different, or they may vanish.", "Neptunium has no stable isotope, so this crystal is radioactive.", "The formation energy isn't corrected for spin–orbit coupling.", "In our tests on NpO₂ and PuO₂, the gap in r²SCAN+U was 0.9 to 1.4 eV too narrow (against the measured gaps in McCleskey et al., J. Appl. Phys. 113, 013515, 2013).", "With spin–orbit coupling a gap in r²SCAN+U is usually too narrow, so it needn't be nearer the real one than the gap without.", "r²SCAN+U can choose the wrong magnetic order, or give one to a crystal that really has none.", "With a U, an order of the f orbitals can distort a crystal far more than it really does."], "caution": "Some of these results are doubtful; see the notes after them.", "values": {"formation_energy_eV_per_atom": -2.596, "energy_above_hull_meV_per_atom": 28, "band_gap_eV": 1.41, "gap_is_direct": false, "least_direct_gap_eV": 1.45, "density_g_per_cm3": 6.95, "volume_Å3_per_atom": 18.17, "magnetic_order": "antiferromagnetic", "kind_of_order_is_decided_in_this_method": true, "net_moment_μB_per_formula_unit": 0.0, "band_gap_with_spin_orbit_eV": 0.92, "dimensions_of_bonding": 3, "is_polar": false, "nearest_neighbours_Å": {"Np–O": 1.83, "Rb–O": 2.65, "Cs–O": 3.18}, "neighbours": {"Cs": "12 O (6 at 3.18, 4 at 3.20 and 2 at 3.21 Å) [CsO₁₂ cuboctahedron]", "Rb": "6 O (2 at 2.65 and 4 at 2.68 Å) [RbO₆ octahedron]", "Np1": "6 O (2 at 1.83 and 4 at 2.16 Å, the nearest two 180° apart) [NpO₆ octahedron, uneven bonds]", "Np2": "6 O (2 at 1.83, 2 at 2.24 and 2 at 2.34 Å, the nearest two 180° apart) [NpO₆ octahedron, uneven bonds]", "O1 and O4": "2 Np at 2.16 to 2.34 Å (180° apart) and 4 Cs at 3.18 Å", "O2 and O3": "1 Np at 1.83 Å, 1 Rb at 2.65 to 2.68 Å and 4 Cs at 3.20 to 3.21 Å"}, "shortest_distances_of_other_pairs_Å": {"Cs–Rb": 3.89, "Cs–Np": 3.89}, "lowest_mixture_of_other_formulas": [{"formula": "Cs2NpO4", "space_group": "I4/mmm", "share_of_atoms": 0.7, "formation_energy_eV_per_atom": -2.649, "structure_is_from": "the Materials Project"}, {"formula": "Rb2Np2O7", "space_group": "Imma", "share_of_atoms": 0.275, "formation_energy_eV_per_atom": -2.801, "structure_is_by_analogy": true}, {"formula": "O2", "share_of_atoms": 0.025}], "energy_above_that_mixture_meV_per_atom": 28}, "structure": {"cell": {"a": 9.004, "c": 8.965}, "sites": [["Cs", "8f", 0.25, 0.25, 0.25], ["Rb", "2a", 0, 0, 0], ["Np", "2b", 0, 0, 0.5], ["Np", "4c", 0, 0.5, 0], ["O", "4d", 0, 0.5, 0.25], ["O", "4e", 0, 0, 0.2955], ["O", "8i", 0.2972, 0, 0], ["O", "8j", 0.2598, 0.5, 0]], "relaxed_in": "r²SCAN+U (U = 1 eV on Np)", "before_relaxation": {"source": "a calculated one from the Alexandria database", "space_group": "Im-3m", "cell": {"a": 9.065}, "sites": [["Cs", "8c", 0.25, 0.25, 0.25], ["Rb", "2a", 0, 0, 0], ["Np", "6b", 0, 0.5, 0.5], ["O", "12d", 0.25, 0, 0.5], ["O", "12e", 0.2953, 0, 0]]}}, "notes_on_the_results": {"notes": ["The crystal's relaxation began in space group Im-3m with 20 atoms in the primitive cell, and didn't keep that symmetry.", "Through its 6 O, each Np shares corners with 4 Np (Np–O–Np 180°). That count leaves out Cs and Rb.", "Occupations of the f shells' natural orbitals, out of 1 for each spin, with U = 1 eV on Np: Np2, majority 1.00, 0.58, 0.28, 0.25, 0.15 × 2, 0.08 and minority 0.52, 0.22, 0.21, 0.12 × 2, 0.08, 0.00; Np1, 0.56, 0.31, 0.30, 0.23 × 2, 0.19, 0.00 in both spins. These 5f orbitals are found without spin–orbit coupling, which would mix them, so the real states are combinations of them.", "The electrons with a U may settle in several states, and this is the lowest that a search found in this cell. The orbitals with a U have less symmetry than the starting structure, and the atoms were free to follow.", "The band gap is indirect, from Γ to the zone-boundary point k = (1, 0, 0). The least direct gap lies at Γ. Here k is in the reciprocal axes of the conventional cell."]}, "run_times": {"relaxation_and_ground_state": ["The learned potential PET-OMat, first guess at the structure, which DFT may not use (20 atoms): 7 s on 4 vCPUs (Intel Xeon).", "r²SCAN+U single point, 16 runs: from 23 s (20 atoms, 3×3×3 k-mesh, light settings) to 2.4 min (40 atoms, 16 k-points, spin-polarised, light settings) on 4 vCPUs (Intel Xeon), summing to 17 min.", "r²SCAN+U single point, 6 runs (spin-polarised): from 23 s (20 atoms, 3×3×3 k-mesh) to 90 s (40 atoms, 16 k-points, light settings) on 16 vCPUs (Intel Xeon), summing to 5.9 min.", "r²SCAN+U search for the lowest filling of the orbitals, 3 runs (20 atoms, 2×2×2 k-mesh, spin-polarised, light settings): 44 s to 4.3 min each on 4 vCPUs (Intel Xeon), summing to 7.5 min.", "r²SCAN+U relaxation, 2 runs (20 atoms, 4×4×4 k-mesh, spin-polarised, 7 steps): 2.1 to 2.5 min each on 16 vCPUs (Intel Xeon).", "r²SCAN+U single point with band energies, 3 runs (20 atoms, spin-polarised): from 25 s (3×3×3 k-mesh, bands at 11 k-points) to 1.7 min (5×5×5 k-mesh, bands at 56 k-points) on 16 vCPUs (Intel Xeon), summing to 3.4 min.", "r²SCAN+U+SOC single point with band energies, 2 runs (20 atoms, 3×3×3 k-mesh): 3.8 min (bands at 11 k-points) and 12 min (with a search for the band edges over many further k-points) on 16 vCPUs (Intel Xeon).", "Together these used 9.6 vCPU-hours."]}}